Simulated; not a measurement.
{"formula": "C44H32", "space_group": "P-1", "property": "electric field gradients and quadrupole couplings", "method": {"name": "r²SCAN+rVV10", "program": "dft", "known_error": "In our tests on 74 crystals, 83 quadrupole couplings of various elements lay typically 10% from the measured ones, and within 25% four times in five, though small ones can be far off."}, "notes": ["The gradients are for atoms at rest. Vzz is the tensor's principal value of largest size. A coupling is the size of eQVzz/h, for the isotope's tabulated quadrupole moment Q (Stone, IAEA, INDC(NDS)-0833, 2021). A site's number counts its element's sites in the structure's order.", "Our tests had no ²H. Where water or a CH₃, NH₃ or NH₄ group turns, a measured coupling is an average, and can be far smaller."], "caution": "Some of these results are doubtful; see the notes after them.", "values": {"sites": {"C1": {"Vzz_1e21_V_per_m2": -1.36, "asymmetry": 0.26}, "C2": {"Vzz_1e21_V_per_m2": -2.37, "asymmetry": 0.11}, "C3": {"Vzz_1e21_V_per_m2": -1.33, "asymmetry": 0.38}, "C4": {"Vzz_1e21_V_per_m2": 3.0, "asymmetry": 0.12}, "C5": {"Vzz_1e21_V_per_m2": -1.71, "asymmetry": 0.77}, "C6": {"Vzz_1e21_V_per_m2": 2.89, "asymmetry": 0.21}, "C7": {"Vzz_1e21_V_per_m2": -2.39, "asymmetry": 0.16}, "C8": {"Vzz_1e21_V_per_m2": 2.16, "asymmetry": 0.38}, "C9": {"Vzz_1e21_V_per_m2": 3.0, "asymmetry": 0.35}, "C10": {"Vzz_1e21_V_per_m2": 2.82, "asymmetry": 0.27}, "C11": {"Vzz_1e21_V_per_m2": 2.48, "asymmetry": 0.07}, "C12": {"Vzz_1e21_V_per_m2": -1.68, "asymmetry": 0.8}, "C13": {"Vzz_1e21_V_per_m2": 2.25, "asymmetry": 0.41}, "C14": {"Vzz_1e21_V_per_m2": 1.03, "asymmetry": 0.89}, "C15": {"Vzz_1e21_V_per_m2": 2.71, "asymmetry": 0.23}, "C16": {"Vzz_1e21_V_per_m2": 2.9, "asymmetry": 0.15}, "C17": {"Vzz_1e21_V_per_m2": 2.81, "asymmetry": 0.27}, "C18": {"Vzz_1e21_V_per_m2": 3.0, "asymmetry": 0.35}, "C19": {"Vzz_1e21_V_per_m2": 2.88, "asymmetry": 0.21}, "C20": {"Vzz_1e21_V_per_m2": -0.67, "asymmetry": 0.94}, "C21": {"Vzz_1e21_V_per_m2": -0.57, "asymmetry": 0.52}, "C22": {"Vzz_1e21_V_per_m2": 0.37, "asymmetry": 0.28}, "H1": {"Vzz_1e21_V_per_m2": 2.85, "asymmetry": 0.07, "Vzz_axis": "towards a neighbouring C", "isotope": "2H", "quadrupole_coupling_size_MHz": 0.197, "highest_NQR_line_MHz": 0.151}, "H2": {"Vzz_1e21_V_per_m2": 2.88, "asymmetry": 0.07, "Vzz_axis": "towards a neighbouring C", "isotope": "2H", "quadrupole_coupling_size_MHz": 0.199, "highest_NQR_line_MHz": 0.153}, "H3": {"Vzz_1e21_V_per_m2": 2.74, "asymmetry": 0.03, "Vzz_axis": "towards a neighbouring C", "isotope": "2H", "quadrupole_coupling_size_MHz": 0.189, "highest_NQR_line_MHz": 0.143}, "H4": {"Vzz_1e21_V_per_m2": 2.87, "asymmetry": 0.07, "Vzz_axis": "towards a neighbouring C", "isotope": "2H", "quadrupole_coupling_size_MHz": 0.198, "highest_NQR_line_MHz": 0.152}, "H5": {"Vzz_1e21_V_per_m2": 2.89, "asymmetry": 0.07, "Vzz_axis": "towards a neighbouring C", "isotope": "2H", "quadrupole_coupling_size_MHz": 0.2, "highest_NQR_line_MHz": 0.153}, "H6": {"Vzz_1e21_V_per_m2": 2.87, "asymmetry": 0.09, "Vzz_axis": "towards a neighbouring C", "isotope": "2H", "quadrupole_coupling_size_MHz": 0.198, "highest_NQR_line_MHz": 0.153}, "H7": {"Vzz_1e21_V_per_m2": 2.79, "asymmetry": 0.06, "Vzz_axis": "towards a neighbouring C", "isotope": "2H", "quadrupole_coupling_size_MHz": 0.192, "highest_NQR_line_MHz": 0.147}, "H8": {"Vzz_1e21_V_per_m2": 2.7, "asymmetry": 0.02, "Vzz_axis": "towards a neighbouring C", "isotope": "2H", "quadrupole_coupling_size_MHz": 0.187, "highest_NQR_line_MHz": 0.141}, "H9": {"Vzz_1e21_V_per_m2": 2.86, "asymmetry": 0.07, "Vzz_axis": "towards a neighbouring C", "isotope": "2H", "quadrupole_coupling_size_MHz": 0.198, "highest_NQR_line_MHz": 0.152}, "H10": {"Vzz_1e21_V_per_m2": 2.9, "asymmetry": 0.07, "Vzz_axis": "towards a neighbouring C", "isotope": "2H", "quadrupole_coupling_size_MHz": 0.201, "highest_NQR_line_MHz": 0.154}, "H11": {"Vzz_1e21_V_per_m2": 2.8, "asymmetry": 0.04, "Vzz_axis": "towards a neighbouring C", "isotope": "2H", "quadrupole_coupling_size_MHz": 0.193, "highest_NQR_line_MHz": 0.147}, "H12": {"Vzz_1e21_V_per_m2": 2.78, "asymmetry": 0.02, "Vzz_axis": "towards a neighbouring C", "isotope": "2H", "quadrupole_coupling_size_MHz": 0.192, "highest_NQR_line_MHz": 0.145}, "H13": {"Vzz_1e21_V_per_m2": 2.79, "asymmetry": 0.02, "Vzz_axis": "towards a neighbouring C", "isotope": "2H", "quadrupole_coupling_size_MHz": 0.193, "highest_NQR_line_MHz": 0.145}, "H14": {"Vzz_1e21_V_per_m2": 2.75, "asymmetry": 0.01, "Vzz_axis": "towards a neighbouring C", "isotope": "2H", "quadrupole_coupling_size_MHz": 0.19, "highest_NQR_line_MHz": 0.143}, "H15": {"Vzz_1e21_V_per_m2": 2.81, "asymmetry": 0.01, "Vzz_axis": "towards a neighbouring C", "isotope": "2H", "quadrupole_coupling_size_MHz": 0.194, "highest_NQR_line_MHz": 0.146}, "H16": {"Vzz_1e21_V_per_m2": 2.73, "asymmetry": 0.02, "Vzz_axis": "towards a neighbouring C", "isotope": "2H", "quadrupole_coupling_size_MHz": 0.189, "highest_NQR_line_MHz": 0.143}}}, "structure": {"cell": {"a": 8.794, "b": 10.13, "c": 10.087, "alpha": 113.97, "beta": 111.09, "gamma": 100.8}, "sites": [["C", "2i", 0.0186, 0.2888, 0.2267], ["C", "2i", 0.0523, 0.8336, 0.7835], ["C", "2i", 0.0908, 0.429, 0.2464], ["C", "2i", 0.1118, 0.1063, 0.894], ["C", "2i", 0.1254, 0.9734, 0.79], ["C", "2i", 0.149, 0.2434, 0.887], ["C", "2i", 0.1612, 0.5624, 0.2789], ["C", "2i", 0.1908, 0.9768, 0.6779], ["C", "2i", 0.1951, 0.2461, 0.7721], ["C", "2i", 0.2164, 0.1155, 0.6661], ["C", "2i", 0.2241, 0.8522, 0.5787], ["C", "2i", 0.2335, 0.7148, 0.3104], ["C", "2i", 0.2449, 0.8517, 0.4457], ["C", "2i", 0.258, 0.7313, 0.6234], ["C", "2i", 0.2641, 0.1215, 0.5507], ["C", "2i", 0.2722, 0.7287, 0.1935], ["C", "2i", 0.2735, 0.9919, 0.4371], ["C", "2i", 0.313, 0.9991, 0.3151], ["C", "2i", 0.3167, 0.8715, 0.1982], ["C", "2i", 0.3962, 0.8009, 0.805], ["C", "2i", 0.4106, 0.6733, 0.8464], ["C", "2i", 0.4723, 0.5604, 0.7454], ["H", "2i", 0.0618, 0.1004, 0.976], ["H", "2i", 0.1328, 0.3428, 0.9681], ["H", "2i", 0.1365, 0.6454, 0.5935], ["H", "2i", 0.2142, 0.3475, 0.7579], ["H", "2i", 0.2604, 0.6243, 0.0923], ["H", "2i", 0.2906, 0.2283, 0.5465], ["H", "2i", 0.3091, 0.665, 0.5477], ["H", "2i", 0.2813, 0.6088, 0.8258], ["H", "2i", 0.3378, 0.1089, 0.3163], ["H", "2i", 0.3469, 0.8772, 0.1051], ["H", "2i", 0.3661, 0.8853, 0.8899], ["H", "2i", 0.373, 0.4885, 0.6138], ["H", "2i", 0.406, 0.3752, 0.2453], ["H", "2i", 0.4744, 0.1336, 0.1732], ["H", "2i", 0.4992, 0.5189, 0.2103], ["H", "2i", 0.4966, 0.2714, 0.0214]], "relaxed_in": "r²SCAN+rVV10", "starting_structure": "a measured one from the Crystallography Open Database"}, "ground_state": {"method": "r²SCAN+rVV10", "program": "dft", "energy_above_hull_meV_per_atom": 236, "magnetic_order": "none"}, "notes_on_the_results": {"notes": ["Where the asymmetry is near 1, Vzz's sign and axis say little.", "The remaining notes are on the crystal's structure and ground state.", "Its volume ends 6% smaller than in the measured structure from which it began. The calculation leaves out thermal and zero-point expansion.", "In our tests on crystals of molecules, so narrow a gap in r²SCAN+rVV10 was typically 25 to 40% narrower than HSE06's, which may itself be too narrow."]}, "run_times": {"this_property": ["r²SCAN+rVV10 single point with electric field gradients (76 atoms, 64 k-points): 32 s on 16 vCPUs (AMD EPYC)."]}}